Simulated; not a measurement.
{"formula": "CsWOBr4", "space_group": "C2", "property": "Bader charges", "method": {"name": "r²SCAN+U+rVV10 (U = 3 eV on W), with Bader's analysis of the density", "program": "our DFT code", "known_error": "In our tests on over 100 crystals, our DFT code's and VASP's mean charges of an element differed by 0.01 e in the median, and by about 0.3 e at most, in perchlorates, where our DFT code's match a calculation with all the electrons."}, "notes": ["A Bader charge is not an oxidation state: in a salt it's usually smaller, and in an alloy it also counts how the atoms share the space.", "Our own script averages the atoms' charges, and gives any maximum of the density on a bond between two like atoms of a non-metal or metalloid to those atoms.", "The values leave out spin–orbit coupling.", "The remaining notes are on the crystal's structure and ground state.", "The magnetic orders were compared without spin–orbit coupling, which is strong on W, and can change which is lowest.", "r²SCAN+U+rVV10 can choose the wrong magnetic order, or give one to a crystal that really has none.", "A U can give moments to a compound with one d electron that really has none, as it does the metal SrVO₃, and VO₂, whose ions really pair."], "caution": "The crystal's structure or ground state is in some doubt; see the notes after the results.", "values": {"mean_charges_e": {"Cs": 0.84, "W": 2.33, "O": -1.05, "Br": -0.53}, "mean_basin_volumes_Å3": {"Cs": 35.7, "W": 12.5, "O": 14.2, "Br": 35.4}}, "structure": {"cell": {"a": 13.082, "b": 3.942, "c": 8.457, "beta": 110.6}, "sites": [["Cs", "2a", 0, 0, 0], ["W", "2b", 0, 0.5757, 0.5], ["O", "2b", 0, 0.0185, 0.5], ["Br", "4c", 0.1386, 0.496, 0.3592], ["Br", "4c", 0.1522, 0.5035, 0.7858]], "relaxed_in": "r²SCAN+U+rVV10 (U = 3 eV on W)", "starting_structure": "a calculated one, made by putting other elements into a structure from the Materials Project or the Crystallography Open Database and relaxing it with the learned potential PET-OMat"}, "ground_state": {"method": "r²SCAN+U+rVV10", "program": "our DFT code", "energy_above_hull_meV_per_atom": 34, "magnetic_order": "antiferromagnetic", "kind_of_order_is_decided_in_this_method": false}, "notes_on_the_results": {"notes": ["The remaining notes are on the crystal's structure and ground state.", "The crystal's strongest bonds, judged by their lengths, formed layers before its relaxation, and now form a three-dimensional network.", "The magnetic order is undecided, since the lowest states are too close to rank with confidence.", "The gap depends on the order: in r²SCAN+U+rVV10 and on the same k-points, another state, with a net moment of 1.0 μB per formula unit, has a gap that is 0.16 eV narrower.", "The gap in r²SCAN+U+rVV10 may be too narrow, but a U on Mo or W can also open a gap in a crystal that is really a metal."]}, "run_times": {"this_property": ["Our DFT code, r²SCAN+U+rVV10 single point with Bader charges (14 atoms, 120 k-points, spin-polarised): 2.0 min on 16 vCPUs (Intel Xeon)."]}}